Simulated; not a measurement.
{"formula": "BaTaS3", "space_group": "P6_3/mmc", "property": "phonon-limited electrical resistivity", "method": {"name": "An attempt at harmonic phonons and their coupling to the electrons by linear response in r²SCAN, without spin–orbit coupling", "program": "dft", "known_error": "In our tests, several metals that have been made had an imaginary phonon in PBEsol, and of the 48 that didn't, three had one in r²SCAN."}, "values": {"resistivity_300K_microohm_cm": null}, "structure": {"cell": {"a": 6.924, "c": 5.701}, "sites": [["Ba", "2c", "1/3", "2/3", 0.25], ["Ta", "2a", 0, 0, 0], ["S", "6h", 0.8305, 0.661, 0.25]], "relaxed_in": "r²SCAN", "starting_structure": "a measured one from the Crystallography Open Database"}, "ground_state": {"method": "r²SCAN", "program": "dft", "energy_above_hull_meV_per_atom": 14, "magnetic_order": "none"}, "notes_on_the_results": {"notes": ["No value is given. In r²SCAN it has an imaginary harmonic phonon, of 3.2i meV at Γ, but the energy's curvature along that mode is only −0.08 eV/Å². That is small enough to be an error of the meshes or the functional. In that phonon, S has 100% of the atoms' mean square displacement. That displacement is 100% in the plane of a and b. Of the mean square motion between S and its nearest neighbours (Ta), nearly all is across the bonds. The run stops at the first phonon past about 2.5i meV, so any that it hadn't reached may be more strongly imaginary. There were 2 runs, in which the phonons' mesh, the k-points and the Fermi surface's mesh stood for supercells of the following widths. At 11, 34 and 80 Å, a calculated phonon was imaginary, at 3.0i meV. At 11, 46 and 80 Å, a calculated phonon was imaginary, at 3.2i meV. Spin–orbit coupling is left out, which may matter with Ta."]}, "run_times": {"this_property": ["r²SCAN single point, 2 runs (10 atoms): 10 s (4×4×4 k-mesh) and 17 s (441 k-points) on 4 vCPUs (AMD EPYC).", "r²SCAN relaxation (10 atoms, 252 k-points, 2 steps): 6 s on 16 vCPUs (AMD EPYC).", "r²SCAN DFPT electron–phonon coupling with its ground state, Boltzmann resistivity and Eliashberg equations, stopped early after an imaginary phonon, 2 runs (10 atoms, 2×2×2 q-mesh): 3.0 min (6×6×6 k-mesh) and 5.4 min (8×8×8 k-mesh) on 60 vCPUs (AMD EPYC).", "Together these used 8.5 vCPU-hours."]}}